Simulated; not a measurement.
{"formula": "Y6BSe3S2", "space_group": "C2/m", "property": "relaxed structure and formation energy", "method": {"name": "r²SCAN", "program": "dft", "known_error": "On compounds other than oxides and halides in our tests, it missed measured formation enthalpies by 0.06 eV per atom and volumes by 1.6% on average. Its competing phases and elements may have used any of our builds. Put on one zero, their energies agreed within 0.13 meV per atom in nine of ten, but about one magnetic run in fifty ended in another state."}, "notes": ["A learned potential took the relaxation's first steps, and DFT finished it. No distortion of lower symmetry was looked for, except any that an order of spins or orbitals brings, so the crystal may be unstable against one.", "The hull is built from a list of measured and predicted phases of these elements, in the same method. Most of those were relaxed by a learned potential and then loosely by DFT, which in a few left the potential's cell as it was.", "In our tests the cohesive energies of 22 transition metals missed by 0.4 eV per atom on average, and a compound carries its elements' errors in proportion.", "The states at the Fermi level are averaged over about 0.1 eV.", "A label such as Y1 counts that element's sites, in the structure's order.", "Our list of phases has no other structure of this formula, so none was compared."], "values": {"formation_energy_eV_per_atom": -1.94, "energy_above_hull_meV_per_atom": 0, "cohesive_energy_eV_per_atom": 5.64, "band_gap_eV": 0.0, "states_at_fermi_level_per_eV_per_atom": 0.35, "unenhanced_sommerfeld_coefficient_mJ_per_K2_per_mol_of_atoms": 0.83, "density_g_per_cm3": 5.22, "volume_Å3_per_atom": 22.42, "magnetic_order": "none", "dimensions_of_bonding": 3, "is_polar": false, "nearest_neighbours_Å": {"Y–B": 2.59, "Y–S": 2.78, "Y–Se": 2.88}, "neighbours": {"Y1": "1 B at 2.60 Å, 2 S at 2.79 Å, 3 Se (2 at 2.91 and 1 at 3.05 Å) and 4 Y (2 at 3.64 and 2 at 3.70 Å) [YBS₂Se₃ octahedron, angles 84 to 95°]", "Y2": "1 B at 2.59 Å, 2 S at 2.78 and 2.79 Å, 3 Se (2 at 2.88 and 1 at 3.01 Å) and 4 Y (1 at 3.63, 1 at 3.64 and 2 at 3.70 Å) [YBS₂Se₃ octahedron, angles 83 to 95°]", "B": "6 Y (4 at 2.59 and 2 at 2.60 Å)", "Se1": "6 Y (4 at 2.88 and 2 at 3.05 Å)", "Se2": "6 Y (2 at 2.88, 2 at 2.91 and 2 at 3.01 Å)", "S": "6 Y (2 at 2.78 and 4 at 2.79 Å)"}, "lowest_mixture_of_other_formulas": [{"formula": "Y6BSe5", "space_group": "C2/m", "share_of_atoms": 0.6, "formation_energy_eV_per_atom": -1.854, "structure_is_from": "Alexandria"}, {"formula": "Y6BS5", "space_group": "C2/m", "share_of_atoms": 0.4, "formation_energy_eV_per_atom": -2.049, "structure_is_from": "Alexandria"}], "energy_above_that_mixture_meV_per_atom": -7}, "structure": {"cell": {"a": 6.865, "b": 11.875, "c": 6.984, "beta": 109.06}, "sites": [["Y", "4i", 0.2359, 0, 0.7756], ["Y", "8j", 0.2296, 0.1559, 0.2219], ["B", "2a", 0, 0, 0], ["Se", "2d", 0, 0.5, 0.5], ["Se", "4h", 0, 0.1722, 0.5], ["S", "4g", 0, 0.3341, 0]], "relaxed_in": "r²SCAN", "before_relaxation": {"source": "a guess, made by putting other elements into another crystal's structure, and relaxing or resizing it with learned potentials", "space_group": "C2/m", "cell": {"a": 6.887, "b": 11.894, "c": 7, "beta": 109.02}, "sites": [["Y", "4i", 0.2356, 0, 0.7748], ["Y", "8j", 0.2287, 0.1553, 0.2207], ["B", "2a", 0, 0, 0], ["Se", "2d", 0, 0.5, 0.5], ["Se", "4h", 0, 0.1735, 0.5], ["S", "4g", 0, 0.334, 0]]}}, "notes_on_the_results": {"notes": ["Through its 3 Se and 2 S, each Y shares edges with 8 Y, and corners with 9 Y (Y–S/Se–Y 79 to 180°). That count leaves out B.", "The formation energy is relative to hcp Y (ferromagnetic in r²SCAN, unlike the real metal; the moments lower that metal by about 40 meV per Y atom), α-rhombohedral B, trigonal Se and orthorhombic S₈.", "The relaxed crystal is itself among the listed phases, one built by analogy with a form of Y₆GaSe₃S₂.", "No lower state came from starting with parallel spins."]}, "run_times": {"relaxation_and_ground_state": ["The learned potential PET-MAD, first guess at the structure, which DFT may not use (12 atoms): 13 s on 4 vCPUs (AMD EPYC).", "r²SCAN single point, 2 runs (12 atoms): 14 s (5×5×5 k-mesh, light settings) and 22 s (32 k-points, spin-polarised) on 4 vCPUs (AMD EPYC).", "r²SCAN single point, 3 runs (12 atoms): from 9 s (5×5×5 k-mesh, spin-polarised, light settings) to 13 s (7×7×7 k-mesh) on 16 vCPUs (AMD EPYC), summing to 33 s.", "r²SCAN relaxation (12 atoms, 160 k-points, 5 steps): 11 s on 16 vCPUs (AMD EPYC).", "r²SCAN single point with band energies (12 atoms, 192 k-points, bands at 244 k-points): 24 s on 16 vCPUs (AMD EPYC).", "Together these used 21 vCPU-minutes."]}}